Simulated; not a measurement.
{"film": "amorphous In–Ga–Zn oxide (In:Ga:Zn = 4:2:3)", "defect": "two H in an oxygen vacancy", "method": "Plane-wave PAW DFT in VASP 6.6.1, with the potentials In_d, Ga_d_GW, Zn, O and H, at 450 eV, in a periodic amorphous cell of about 72 metal atoms, made self-consistent at the one k-point (¼, ¼, ¼). Each run begins with a rough one in PBEsol, which in a charged cell gives a BRMIX warning, as it starts from neutral atoms. Every run is a single point at a structure that r²SCAN relaxed in our DFT code, in a cell that a learned potential had quenched. A defect's structure is a minimum from a search about one site. It needn't be the lowest there, nor its charge the stable one. The cell has one defect for about 100 O, and a uniform background cancels any charge. Its O are matched to the perfect film's by the least movement, which also names any vacant site, and a distance from the defect is from the nearest of that site and its H. r²SCAN and LAK are meta-GGAs, and HSE06 is a screened hybrid. A shift is a core electron's binding energy, as XPS sees it, less its element's mean in the perfect cell. An initial-state shift has no hole, and is that of the depth of r²SCAN's 1s level, for the metals too. A shift with the hole comes from the cost in total energy of taking an electron from one atom's O 1s, In 3d, Ga 2p or Zn 2p shell and out of the cell, while the valence electrons relax, without spin, and the atoms and the other core electrons are held. That cost less the 1s level's depth is set against its mean over eight O, or two atoms of that metal, drawn at random from the perfect cell, and the difference is added to the initial-state shift. A defect's cell is aligned with the perfect one on the levels of the half of the atoms that lie furthest from the defect. The atoms described are any hydroxyl's O, the nearest metal to any H on metal and, where electrons are trapped, the nearby metal or pair of metals whose spheres gain most s electrons in r²SCAN. Beside an H, those must also match the metals that hold the electrons in our DFT code. If that leaves no O or no metal, the most changed one is added, which is that within 4 Å whose 1s level the defect moves most, up or down. In, Ga and Zn count as bonded to O within 2.65, 2.35 and 2.5 Å, and to H within 2.45, 2.2 and 2.25, and H to O within 1.3.", "film's_making": "The film is modelled by 6 cubic, periodic and stoichiometric cells of 168 atoms, with no surface and no hydrogen of their own. A learned potential cooled each from a melt, at 10 K/ps from 1,900 to 700 K, at no pressure. 2 more of this film's cells were dropped for beginning to crystallise. r²SCAN relaxed the cells to zero pressure, though a cube keeps a shear stress of about 1 GPa, and aged them: it put a vacancy (neutral, and +2) or a proton at each O, or a hydride beside each metal atom, relaxed, undid that and relaxed again, and kept any form that was over 0.04 eV lower with no O–O or metal–metal bond. A wider search can still find lower ones. A sputtered or ALD film isn't made so, and its structure may differ.", "known_errors": "An initial-state shift can have the wrong sign beside a defect: in our first 450 or so defects, r²SCAN's hole added 0.4 to 1.0 eV at a hydroxyl, and took 0.3 to 1.0 eV from a metal with trapped electrons, 0.2 ± 0.1 from a hydride's metal and 0.1 ± 0.2 from an O beside a vacancy. Beside a charged defect that was alone, with no free carriers, the shifts would be roughly 0.2 eV higher for each positive charge and lower for each negative one, which can be 100% of them, and that isn't added. The few drawn atoms leave the zero of the shifts with a hole unsure by about 0.04 eV, or 8% of a shift of 0.5 eV. In five defects' cells, a cutoff of 600 eV or four k-points moved r²SCAN's shifts by at most 0.01 eV, or 2% of their mean size. Between gases, such shifts were within about 5% of those of PySCF with all electrons, though each metal had only two or three gases. No larger cell was tried, and no second code has repeated a film.", "lab_check": "Against hydroxyls' measured O 1s shifts in eight crystalline hydroxides and oxyhydroxides, r²SCAN's were 14% (0.16 eV) off on average, mostly too small, which passes our bar of 25%. LAK's and HSE06's were 12% off. In amorphous InGaZnO₄, ZnGa₂O₄ and ZnAl₂O₄, seven separations of O 1s from a metal's line, less the same in that metal's own oxide, were 92% (0.23 eV) off in r²SCAN, which misses that bar, though the sources themselves scatter by 0.1 to 0.3 eV. The shifts of metal–metal bonds in GaSe and InSe had the right sign and were 33% too small, but are too few for a test. No shift at a vacancy or a hydride was checked.", "series": "XPS shifts: pairs of H in oxygen vacancies in amorphous In–Ga–Zn oxide (In:Ga:Zn = 4:2:3)", "cell": {"name": "cell 5, site 72", "atoms_with_no_defect": "In32 Ga16 Zn24 O96", "side_Å": 12.91, "film's_density_g/cm³": 6.04}, "charge": "0", "hydrogen_is": "two H on metals", "metals_about_the_vacant_site_in_the_perfect_film": "In3", "atoms_within_4_Å_of_the_defect_or_described_below,_by_their_numbers_in_this_cell,_xyz_in_Å": "the vacant site: -0.63 1.31 0.40; H 167: 0.00 0.00 0.00; H 168: -1.57 1.78 0.88; In 12: 1.49 1.13 -0.06; In 1: -1.20 0.06 1.70; In 11: -1.35 3.49 0.09; Zn 67: -1.10 -1.51 -1.10; O 83: 0.76 3.17 -0.32; O 100: -1.19 1.62 3.31; O 111: -2.44 -0.74 0.22; O 138: -2.80 2.54 -1.25; O 122: 2.58 -0.58 0.47; Zn 62: -2.99 0.62 -1.14; O 124: 0.55 -0.52 2.71; O 115: -0.61 4.28 2.01; O 116: 1.22 1.38 -2.27; O 130: -1.64 -0.12 -2.42; O 120: 2.00 2.08 1.85; O 75: 0.40 -2.41 -1.98; In 18: 0.56 2.89 3.09; Ga 36: -0.24 0.70 -3.20; O 137: -2.98 4.76 0.78; O 142: 0.45 -3.20 0.79; Ga 41: -2.23 5.00 2.49; O 86: -5.27 1.87 0.58; In 21: 2.61 -0.87 2.53; In 4: 0.66 3.50 -2.39; Zn 66: -5.10 1.25 2.34; Zn 71: 1.64 -3.45 -0.73; O 127: -1.12 4.60 -1.78; In 24: -2.61 2.41 4.61; O 143: -3.38 4.03 3.54; O 164: -2.11 -1.02 3.63", "atoms": [{"line": "O 1s of atom 83", "is": "the most changed O within 4 Å", "neighbours_(and_how_many_O_each_metal_has)": "In at 2.10 Å (5 O), In at 2.18 Å (5 O), In at 2.18 Å (5 O), In at 2.52 Å (6 O)", "from_the_defect_Å": 2.43, "in_the_perfect_film": "In at 2.09 Å (5 O), In at 2.21 Å (6 O), In at 2.27 Å (6 O), In at 2.28 Å (6 O)", "moved_from_there_Å": 0.38, "initial-state_shift_in_r²SCAN_eV": -0.43, "of_which_the_change_from_the_perfect_film_eV": 0.28, "shift_with_the_hole_eV": {"r²SCAN": -0.73, "LAK": -0.73, "HSE06": -0.74}}, {"line": "In 3d of atom 12", "is": "the nearest metal to an H on metal", "neighbours": "O at 2.10, 2.18, 2.20, 2.24 and 2.27 Å; H at 1.87 Å; nearest metal In at 2.98 Å", "from_the_defect_Å": 1.87, "in_the_perfect_film": "O at 2.10, 2.10, 2.17, 2.21, 2.21 and 2.32 Å; nearest metal In at 2.93 Å", "moved_from_there_Å": 0.16, "initial-state_shift_in_r²SCAN_eV": -0.1, "of_which_the_change_from_the_perfect_film_eV": 0.33, "shift_with_the_hole_eV": {"r²SCAN": -0.28, "LAK": -0.29, "HSE06": -0.3}}, {"line": "In 3d of atom 11", "is": "the nearest metal to an H on metal", "neighbours": "O at 2.18, 2.18, 2.19, 2.19 and 2.20 Å; H at 1.89 Å; nearest metal Ga at 2.97 Å", "from_the_defect_Å": 1.89, "in_the_perfect_film": "O at 2.14, 2.14, 2.17, 2.19, 2.27 and 2.34 Å; nearest metal Ga at 2.99 Å", "moved_from_there_Å": 0.2, "initial-state_shift_in_r²SCAN_eV": 0.06, "of_which_the_change_from_the_perfect_film_eV": -0.03, "shift_with_the_hole_eV": {"r²SCAN": -0.1, "LAK": -0.12, "HSE06": -0.11}}], "other_atoms_within_4_Å": {"columns": "the atom (and its neighbours), its distance from the defect in Å, its initial-state shift in r²SCAN, and the change in that from the perfect film, in eV", "rows": ["In 1 (4 O and 2 H, was 5 O) 1.89 0.78 0.38", "Zn 67 (4 O and 1 H, was 4 O) 2.17 0.15 -0.12", "O 100 (In4) 2.46 0.30 -0.06", "O 111 (InZn3) 2.56 0.39 -0.14", "O 138 (In2Zn2) 2.58 0.01 0.09", "O 122 (In2Ga) 2.69 -0.30 -0.28", "Zn 62 (4 O) 2.73 -0.02 0.09", "O 124 (In3) 2.82 -0.23 -0.05", "O 115 (In2Ga) 2.90 -0.04 -0.16", "O 116 (In2GaZn) 2.93 0.15 -0.14", "O 130 (GaZn2, was GaZn3) 2.93 -0.16 -0.16", "O 120 (In3) 3.10 -0.42 0.06", "O 75 (In2Zn2) 3.14 -0.12 -0.07", "In 18 (5 O) 3.26 0.16 -0.02", "Ga 36 (4 O) 3.28 0.04 -0.08", "O 137 (InGa2) 3.31 -0.06 0.09", "O 142 (GaZn2) 3.33 -0.11 -0.02", "Ga 41 (4 O) 3.66 -0.30 -0.04", "O 86 (In2Zn) 3.72 -0.35 -0.02", "In 21 (5 O) 3.74 0.16 -0.05", "In 4 (5 O) 3.77 0.11 -0.03", "Zn 66 (4 O) 3.86 0.13 -0.05", "Zn 71 (4 O) 3.89 -0.35 -0.05", "O 127 (In2GaZn) 3.90 0.17 -0.04", "In 24 (5 O) 3.92 -0.23 -0.04", "O 143 (InGa2) 3.93 -0.34 -0.16", "O 164 (In2GaZn) 3.96 0.37 -0.09"]}, "initial-state_shifts_in_r²SCAN_of_the_cell's_95_O": {"mean_change_from_the_perfect_film_of_the_17_within_4_Å_eV": -0.05, "greatest_eV": {"here": 1.44, "at_the_same_sites_in_the_perfect_film": 1.41}, "number_over_+0.8_eV": {"here": 1, "at_the_same_sites_in_the_perfect_film": 3}}, "mean_seconds_for_one_hole_on_16_vCPUs,_with_the_last_two_starting_from_r²SCAN's_orbitals": {"the start in PBEsol": 258, "r²SCAN": 439, "LAK": 529, "HSE06": 2625}, "run_times": ["r²SCAN ground state, with core levels and field gradients, in VASP, 2 runs (168 to 169 atoms): 657 to 796 s each on 16 vCPUs (AMD EPYC, Intel Xeon).", "single points with a core hole in r²SCAN, then LAK, then HSE06, in VASP, 3 runs (169 atoms): 3,276 to 4,345 s each on 16 vCPUs (Intel Xeon).", "LAK ground state, with core levels and field gradients, in VASP (169 atoms): 597 s on 16 vCPUs (Intel Xeon).", "HSE06 ground state, with core levels and field gradients, in VASP (169 atoms): 3,426 s on 16 vCPUs (AMD EPYC)."]}